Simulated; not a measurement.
{"series": "Si in place of Mo at the asymmetric 60° boundary (-9 3 4)/(-5 -1 20) of MoSi2 (C11b)", "what_changes": "the coverage", "about": "These values are gathered from the members' own records, and the series may have further members that aren't given here. A pair of members is compared in the methods that have both. The methods disagree on it if two put it in opposite orders, each by more than any stated margin, and it's otherwise too close to tell if one is within that margin. Signs are counted likewise. A percentage is null where the mean size is within the margin. Agreement between methods doesn't show that they're right.", "quantities": [{"quantity": "the added specific resistance at 300 K, in fΩ m²", "methods_and_checks": ["Plane-wave DFT, of one flat boundary in a small repeat, which r²SCAN relaxed from learned potentials' proposals. Clean, it has about 21 fΩ m² in r²SCAN. A resistance is from the Landauer transmission, and leaves out the perfect crystals' ballistic one. We found no usable measurement of what a known amount of an impurity adds to a boundary's resistance. On elemental metals' clean boundaries this method missed its lab check, as in earlier studies, since real polycrystals resisted up to several times as much. These energies haven't been compared with measurements."], "members": [{"member": "1.66 per nm²", "note": "The added resistance includes any change of the host's own form, which wasn't told apart from the guests' effect. This crystal has few states at its Fermi level, so a defect's energy settles slowly with the cell. Neither the bulk's cell nor the boundary's is shown to be large enough for the segregation energy. This conductor has so few channels that over a quarter find none across the boundary at the same wavevector of this repeat. A boundary with no short repeat may resist quite differently. In r²SCAN, PBEsol and LAK: a crystal has few channels. Of the clean boundary. In LAK: the sum over k-points may be over 5% off.", "r²SCAN": 56.0, "PBEsol": 29.4, "LAK": 102.3}, {"member": "3.32 per nm²", "note": "The added resistance includes any change of the host's own form, which wasn't told apart from the guests' effect. This crystal has few states at its Fermi level, so a defect's energy settles slowly with the cell. Neither the bulk's cell nor the boundary's is shown to be large enough for the segregation energy. Fewer than two of the independent searches ended on a form that r²SCAN puts within 0.03 J/m² of this one, so a lower one may well exist. This conductor has so few channels that over a quarter find none across the boundary at the same wavevector of this repeat. A boundary with no short repeat may resist quite differently. In r²SCAN, PBEsol and LAK: a crystal has few channels. Of the clean boundary. In LAK: the sum over k-points may be over 5% off.", "r²SCAN": 7.3, "PBEsol": 3.7, "LAK": 11.2}, {"member": "6.63 per nm²", "note": "The added resistance includes any change of the host's own form, which wasn't told apart from the guests' effect. This crystal has few states at its Fermi level, so a defect's energy settles slowly with the cell. Neither the bulk's cell nor the boundary's is shown to be large enough for the segregation energy. Fewer than two of the independent searches ended on a form that r²SCAN puts within 0.03 J/m² of this one, so a lower one may well exist. This conductor has so few channels that over a quarter find none across the boundary at the same wavevector of this repeat. A boundary with no short repeat may resist quite differently. In r²SCAN, PBEsol and LAK: a crystal has few channels. Of the clean boundary. In LAK: the sum over k-points may be over 5% off.", "r²SCAN": 9.3, "PBEsol": 6.2, "LAK": 12.3}], "agreement": {"margin": 0.4, "all methods": {"on_each_member's_sign": {"agree": 3, "disagree": 0}, "on_each_pair's_order": {"agree": 3, "disagree": 0}}, "PBEsol against r²SCAN": {"on_each_member's_sign": {"agree": 3, "disagree": 0}, "on_each_pair's_order": {"agree": 3, "disagree": 0}, "mean_difference": -11.1, "mean_absolute_difference_as_percent_of_the_mean_size": 45.9, "mean_absolute_difference_in_changes_between_members_as_percent_of_their_mean_size": 48.3}, "LAK against r²SCAN": {"on_each_member's_sign": {"agree": 3, "disagree": 0}, "on_each_pair's_order": {"agree": 3, "disagree": 0}, "mean_difference": 17.7, "mean_absolute_difference_as_percent_of_the_mean_size": 73.3, "mean_absolute_difference_in_changes_between_members_as_percent_of_their_mean_size": 88.9}}}, {"quantity": "the segregation energy from the bulk, in eV for each guest, which favours the boundary if negative", "methods_and_checks": ["Plane-wave DFT, of one flat boundary in a small repeat, which r²SCAN relaxed from learned potentials' proposals. Clean, it has about 21 fΩ m² in r²SCAN. A resistance is from the Landauer transmission, and leaves out the perfect crystals' ballistic one. We found no usable measurement of what a known amount of an impurity adds to a boundary's resistance. On elemental metals' clean boundaries this method missed its lab check, as in earlier studies, since real polycrystals resisted up to several times as much. These energies haven't been compared with measurements."], "members": [{"member": "1.66 per nm²", "note": "The added resistance includes any change of the host's own form, which wasn't told apart from the guests' effect. This crystal has few states at its Fermi level, so a defect's energy settles slowly with the cell. Neither the bulk's cell nor the boundary's is shown to be large enough for the segregation energy. This conductor has so few channels that over a quarter find none across the boundary at the same wavevector of this repeat. A boundary with no short repeat may resist quite differently. In r²SCAN, PBEsol and LAK: a crystal has few channels. Of the clean boundary. In LAK: the sum over k-points may be over 5% off.", "r²SCAN": -4.73, "PBEsol": -4.3, "RPBE": -4.18}, {"member": "3.32 per nm²", "note": "The added resistance includes any change of the host's own form, which wasn't told apart from the guests' effect. This crystal has few states at its Fermi level, so a defect's energy settles slowly with the cell. Neither the bulk's cell nor the boundary's is shown to be large enough for the segregation energy. Fewer than two of the independent searches ended on a form that r²SCAN puts within 0.03 J/m² of this one, so a lower one may well exist. This conductor has so few channels that over a quarter find none across the boundary at the same wavevector of this repeat. A boundary with no short repeat may resist quite differently. In r²SCAN, PBEsol and LAK: a crystal has few channels. Of the clean boundary. In LAK: the sum over k-points may be over 5% off.", "r²SCAN": -3.54, "PBEsol": -3.17, "RPBE": -3.16}, {"member": "6.63 per nm²", "note": "The added resistance includes any change of the host's own form, which wasn't told apart from the guests' effect. This crystal has few states at its Fermi level, so a defect's energy settles slowly with the cell. Neither the bulk's cell nor the boundary's is shown to be large enough for the segregation energy. Fewer than two of the independent searches ended on a form that r²SCAN puts within 0.03 J/m² of this one, so a lower one may well exist. This conductor has so few channels that over a quarter find none across the boundary at the same wavevector of this repeat. A boundary with no short repeat may resist quite differently. In r²SCAN, PBEsol and LAK: a crystal has few channels. Of the clean boundary. In LAK: the sum over k-points may be over 5% off.", "r²SCAN": -3.07, "PBEsol": -2.46, "RPBE": -2.65}], "agreement": {"margin": 0.1, "all methods": {"on_each_member's_sign": {"agree": 3, "disagree": 0}, "on_each_pair's_order": {"agree": 3, "disagree": 0}}, "PBEsol against r²SCAN": {"on_each_member's_sign": {"agree": 3, "disagree": 0}, "on_each_pair's_order": {"agree": 3, "disagree": 0}, "mean_difference": 0.47, "mean_absolute_difference_as_percent_of_the_mean_size": 12.4, "mean_absolute_difference_in_changes_between_members_as_percent_of_their_mean_size": 14.5}, "RPBE against r²SCAN": {"on_each_member's_sign": {"agree": 3, "disagree": 0}, "on_each_pair's_order": {"agree": 3, "disagree": 0}, "mean_difference": 0.45, "mean_absolute_difference_as_percent_of_the_mean_size": 11.9, "mean_absolute_difference_in_changes_between_members_as_percent_of_their_mean_size": 10.2}}}]}